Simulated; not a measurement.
{"formula": "Rb3Dy3US8", "space_group": "R-3m", "property": "Bader charges", "method": {"name": "r²SCAN+rVV10, with Bader's analysis of the density", "program": "our DFT code", "known_error": "In our tests on ten compounds of lanthanides with 4f in the core, our DFT code's charge on the lanthanide was 0.03 to 0.08 e higher than VASP's, and no other element's differed by more."}, "notes": ["Sites are numbered by element in the order of the structure's list, and are given only where an element's atoms differ by 0.05 e or more.", "A Bader charge is not an oxidation state: in a salt it's usually smaller, and in an alloy it also counts how the atoms share the space.", "Our own script averages the atoms' charges, and gives any maximum of the density on a bond between two like atoms of a non-metal or metalloid to those atoms.", "The values leave out spin–orbit coupling.", "The remaining notes are on the crystal's structure and ground state.", "Dy is calculated as trivalent, with its 4f electrons held in the core, so their moment and levels are left out. Its PAW file is pslibrary's, regenerated with an added f projector that was set by agreement with VASP.", "A partly filled 5f shell has several states in r²SCAN, and a calculation can end in one that is up to 0.1 eV per atom above the lowest, with another gap and another ranking of the magnetic orders.", "The ground state's moments on uranium are the spins alone, without the orbital moments that spin–orbit coupling brings. The real moments on uranium, and their order, may be quite different, or they may vanish.", "r²SCAN puts the filled 5f levels of uranium too high and the empty ones too low, so the real gap may be much wider than r²SCAN's.", "r²SCAN+rVV10 can choose the wrong magnetic order, or give one to a crystal that really has none."], "caution": "The crystal's structure or ground state is in some doubt; see the notes after the results.", "structure": {"cell": {"a": 8.02, "c": 23.146}, "sites": [["Rb", "9d", 0.5, 0, 0.5], ["Dy", "9e", 0.5, 0, 0], ["U", "3a", 0, 0, 0], ["S", "6c", 0, 0, 0.2696], ["S", "18h", 0.1652, 0.8348, 0.0634]], "relaxed_in": "r²SCAN+rVV10", "starting_structure": "a calculated one from the Alexandria database"}, "values": {"mean_charges_e": {"Rb": 0.82, "Dy": 1.96, "U": 2.13, "S": -1.31}, "charges_of_unlike_sites_e": {"S1": -1.38, "S2": -1.29}, "mean_basin_volumes_Å3": {"Rb": 27.9, "Dy": 15.8, "U": 19.5, "S": 33.1}}, "ground_state": {"method": "r²SCAN+rVV10", "program": "our DFT code", "energy_above_hull_meV_per_atom": 10, "magnetic_order_without_4f_moments": "antiferromagnetic"}, "notes_on_the_results": {"notes": ["The basins leave out 3% of the cell, where the density is under 0.001 electrons per bohr³.", "The remaining notes are on the crystal's structure and ground state.", "A further run in VASP shows that spin–orbit coupling may open, close or invert a gap in the ground state."]}, "run_times": {"this_property": ["Our DFT code, r²SCAN+rVV10 single point with Bader charges (30 atoms, 48 k-points, spin-polarised): 34 min on 16 vCPUs (Intel Xeon)."]}}